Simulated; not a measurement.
{"material": "amorphous B₅₇Mg₁₉Al₁₈Si₆ oxide", "nominal_atomic_percent": {"Al": 7.39, "B": 23.41, "Mg": 7.8, "O": 58.93, "Si": 2.46}, "how_its_cells_were_made": "The learned potential PET-MAD-S 1.6 cooled 6 melts of about 100 atoms (starting temperature 2700 to 3500 K) at 74 to 95 K/ps, with its pressure corrected to DFT's, to 45% of their starting temperature, and then to 300 K in a few ps. VASP, in r²SCAN+rVV10 without spin, then relaxed each glass's atoms and volume at 0 K. Springs kept the hot anions from pairing. So fast a quench leaves more disorder than a real glass has, and the composition may really crystallise or unmix.", "cell": "Number 1 of 6. One cell's values scatter about the glass's.", "atoms_in_the_cell": {"Al": 8, "B": 24, "Mg": 8, "O": 60, "Si": 2}, "structure": {"method": "A learned potential's quench, last relaxed in r²SCAN+rVV10 by our DFT code.", "cubic_cell_side_angstrom": 10.524, "positions_angstrom": {"Al": [[5.3, 7.26, 2.61], [7.41, 5.44, 0.99], [4.55, 4.88, 6.86], [7.52, 0.59, 4.47], [0.38, 7.87, 4.47], [8.61, 3.29, 5.7], [8.73, 7.55, 9.2], [0.19, 4.44, 7.83]], "B": [[7.89, 4.19, 2.89], [4.1, 1.32, 10.12], [9.81, 9.1, 1.97], [0.32, 1.53, 8.13], [8.96, 8.88, 5.3], [4.82, 0.74, 3.52], [1.34, 7.55, 1.67], [4.72, 2.66, 8.05], [2.33, 0.39, 8.97], [9.45, 0.71, 0.67], [2.89, 8.23, 3.62], [0.81, 2.52, 5.82], [4.09, 4.91, 3.99], [6.78, 6.49, 7.38], [9.99, 1.67, 3.9], [4.75, 7.43, 8.17], [0.4, 4.99, 5.34], [0.26, 2.56, 1.74], [7.03, 2.07, 7.04], [3.84, 9.67, 7.56], [2.44, 6.38, 8.05], [4.38, 9.42, 2.4], [1.14, 7.76, 9.79], [8.03, 8.03, 3.24]], "Mg": [[2.91, 0.06, 5.41], [4.92, 3.43, 1.67], [2.33, 4.86, 1.62], [6.49, 9.53, 7.02], [2.9, 2.88, 4.58], [10.13, 5.11, 0.55], [7.87, 4.57, 8.61], [3.55, 8.68, 10.36]], "O": [[0.27, 8.28, 2.55], [4.02, 0.17, 2.48], [9.76, 4.53, 9.22], [4.14, 1.4, 4.46], [3.99, 3.8, 8.11], [8.99, 0.86, 3.56], [7.38, 1.85, 5.63], [4.95, 6.84, 9.44], [10.14, 10.15, 1.19], [8.03, 3.08, 7.39], [5.87, 6.33, 1.21], [5.95, 7.61, 7.35], [1.6, 5.44, 7.66], [9.84, 4.73, 6.23], [4.52, 9.91, 6.45], [4.26, 8.64, 3.62], [9.76, 0.75, 7.98], [1.62, 8.37, 0.45], [10.02, 2.16, 5.24], [3.73, 6.53, 7.43], [0.54, 2.69, 7.36], [0.45, 2.12, 3.06], [1.8, 1.6, 5.6], [0.67, 6.16, 4.75], [8.25, 3.93, 4.14], [10.21, 8.99, 5.74], [1.0, 6.26, 1.27], [2.59, 10.25, 7.78], [6.13, 0.43, 3.48], [8.92, 7.83, 4.32], [3.51, 4.03, 3.05], [6.49, 4.68, 10.06], [7.14, 0.79, 7.84], [8.04, 6.53, 7.89], [3.14, 0.2, 10.1], [8.49, 8.82, 2.21], [8.46, 0.55, 10.26], [4.02, 4.43, 5.28], [4.28, 8.78, 8.51], [2.24, 7.28, 9.07], [1.27, 1.21, 9.06], [0.92, 3.61, 1.26], [8.42, 6.56, 0.07], [5.7, 2.6, 7.12], [10.45, 7.8, 9.3], [8.77, 4.82, 1.98], [2.07, 8.69, 4.58], [4.58, 6.09, 3.67], [7.82, 9.62, 5.49], [4.76, 8.64, 1.38], [2.53, 7.51, 2.52], [4.55, 1.93, 0.64], [1.22, 3.86, 5.25], [3.92, 4.82, 0.47], [6.82, 7.57, 3.34], [8.1, 9.12, 8.55], [6.24, 5.3, 7.07], [4.43, 1.55, 8.8], [6.66, 4.06, 2.28], [9.81, 1.97, 0.96]], "Si": [[8.41, 0.18, 8.69], [5.17, 5.6, 10.42]]}}, "density": {"method": "The volume that VASP's r²SCAN+rVV10 gave after the learned potential's quench.", "known_error": "It was 4% from the measured density (root mean square) in 45 oxide glasses and dense films.", "g_per_cm3": 2.4}, "thermal_conductivity": {"method": "Calculated by the harmonic theory of Allen and Feldman, in r²SCAN+rVV10 without spin, by our plane-wave PAW DFT code. That relaxed the cell's atoms again at its volume, to 0.003 eV/Å, and found its force constants by perturbation theory, at 500 eV and Γ. They were interpolated to 4×4×4 wavevectors, with the long-ranged forces of the Born charges. A mode's diffusivity sums its couplings to the others by the heat flux, and we gave that sum's delta function a Gaussian's standard deviation of 1.7 meV, which is four spacings of the lower half of the modes. The modes have Bose–Einstein statistics, and the structure is frozen at every temperature. Anharmonicity, the long free paths of sound waves, any electrons' heat and a film's interfaces are left out.", "known_error": "It usually reads low, and it failed its check on films. For about 55 bulk oxide glasses at room temperature, it gave a median 0.8 of the measured value, and 0.65 to 1.1 for eight in ten. About a quarter of those were measured as diffusivities, which we multiplied by our own heat capacities. For 19 oxide and nitride films the median was 0.8 too, but that range was 0.5 to 1.6, and it predicted the changes between one laboratory's films no better than assuming none. In–Zn and In–Ga–Zn oxides read 0.45 to 0.75, and no oxide of Hf or Zr could be checked. Other temperatures are nearly unchecked, and the cold values can be much lower still, as Si₃N₄'s was at 100 K.", "at_300_k_w_per_m_k": 0.865, "along_x_y_and_z_at_300_k_w_per_m_k": [0.913, 0.862, 0.818], "by_temperature_w_per_m_k": {"100 K": 0.42, "150 K": 0.589, "200 K": 0.71, "250 K": 0.798, "300 K": 0.865, "400 K": 0.956, "500 K": 1.02, "600 K": 1.06}}, "dielectric_response": {"method": "Perturbation theory in r²SCAN+rVV10 by our DFT code, on a shifted 2×2×2 mesh, with the ions' part from the harmonic modes at Γ. One soft mode can dominate that part in a cell.", "known_error": "These weren't themselves checked against measurements. In 356 oxide cells both constants were a median 2% above those of a method in VASP, whose static constant erred by about 25% against measured oxides. That one was 1.6 to 1.8 times too high for five of nine films with much La or Zr, and only 0.4 to 0.6 of the four highest measured constants, those of Nb₂O₅, SrTa₂O₆, LaLuO₃ and a bismuth borate.", "electronic_dielectric_constant": 2.42, "static_dielectric_constant": 5.42, "mean_born_charges_e": {"Al": 2.75, "B": 2.19, "Mg": 2.05, "O": -1.62, "Si": 3.11}}, "run_times": ["r²SCAN+rVV10 relaxation, perturbation theory with a field and Allen–Feldman sums in our DFT code (102 atoms): 343 s on 16 vCPUs (AMD EPYC)."]}